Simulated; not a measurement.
{"formula": "Ra2CePdO6", "space_group": "Fm-3m", "property": "electric field gradients and quadrupole couplings", "method": {"name": "r²SCAN", "program": "dft", "known_error": "In our tests on 74 crystals, 83 quadrupole couplings of various elements lay typically 10% from the measured ones, and within 25% four times in five, though small ones can be far off."}, "notes": ["The gradients are for atoms at rest. Vzz is the tensor's principal value of largest size. A coupling is the size of eQVzz/h, for the isotope's tabulated quadrupole moment Q (Stone, IAEA, INDC(NDS)-0833, 2021).", "Spin–orbit coupling is left out, which can move the gradients at and beside Ce. In our tests it moved some heavy elements' by next to nothing, and Bi's in Bi₂Se₃ by over half.", "The remaining notes are on the crystal's structure and ground state.", "Nearly all the compounds of Ra from which the hull is built are copies of like elements' compounds, so a missing competing phase is likelier than usual.", "In our tests on compounds of Rh, Ir, Pd, Pt or Au with oxygen or a halogen, the gap in r²SCAN was typically 30 to 50% narrower than HSE06's, which may itself be too wide."], "structure": {"cell": {"a": 8.493}, "sites": [["Ra", "8c", 0.25, 0.25, 0.25], ["Ce", "4a", 0, 0, 0], ["Pd", "4b", 0.5, 0.5, 0.5], ["O", "24e", 0.2613, 0, 0]], "relaxed_in": "r²SCAN", "starting_structure": "a guess, made by putting other elements into another crystal's structure, with its cell estimated from like compounds, by learned potentials and a fit to DFT's volumes"}, "values": {"sites": {"Ra": {"Vzz_1e21_V_per_m2": 0.0}, "Ce": {"Vzz_1e21_V_per_m2": 0.0}, "Pd": {"Vzz_1e21_V_per_m2": 0.0}, "O": {"Vzz_1e21_V_per_m2": 10.9, "asymmetry": 0.0, "Vzz_axis": "along ⟨100⟩ (along its bonds to Ce and Pd)", "isotope": "17O", "quadrupole_coupling_size_MHz": 6.77, "highest_NQR_line_MHz": 2.03}}}, "ground_state": {"method": "r²SCAN", "program": "dft", "energy_above_hull_meV_per_atom": 0, "magnetic_order": "none"}, "notes_on_the_results": {"notes": ["Among the atoms of O, Vzz lies along 3 different directions.", "By Löwdin's projections, O's p orbital along the axis of Vzz holds 1.43 electrons, and the two across it 1.72 each on average. These counts move charge from anions to cations, so they compare only between sites with like neighbours, and to about 0.03 electron. In our tests such counts followed large changes of a gradient, but not always those of about 10%."]}, "run_times": {"this_property": ["r²SCAN single point with electric field gradients (10 atoms, 6×6×6 k-mesh): 17 s on 4 vCPUs (Intel Xeon).", "r²SCAN single point (10 atoms, 6×6×6 k-mesh): 10 s on 4 vCPUs (Intel Xeon).", "Together these used 1.8 vCPU-minutes."]}}